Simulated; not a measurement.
{"formula": "Sr6SeS5", "space_group": "C2/m", "property": "spin–orbit splittings at the band edges", "method": {"name": "r²SCAN with spin–orbit coupling", "program": "dft", "known_error": "In our tests on 11 semiconductors with no atom heavier than tellurium, r²SCAN's split-off energies were typically 5% under the measured ones (in Carrier and Wei, arXiv:cond-mat/0403409), while its gaps are usually too narrow, and its spin splittings have had only one test against measurement (Sakano et al., arXiv:1205.3005)."}, "notes": ["The bands, and so the gap, were made self-consistent with spin–orbit coupling, with no atom moved.", "The crystal has an inversion, which with time reversal keeps every level twofold, so no band's spins are split.", "Coordinates of k are in the reciprocal axes of the conventional cell.", "The remaining notes are on the crystal's structure and ground state.", "The gap in r²SCAN+rVV10 is typically 20 to 30% too narrow, by our tests."], "structure": {"cell": {"a": 7.416, "b": 12.844, "c": 7.414, "beta": 109.48}, "sites": [["Sr", "4i", 0.2543, 0, 0.7466], ["Sr", "8j", 0.2464, 0.3306, 0.7477], ["Se", "2a", 0, 0, 0], ["S", "2d", 0, 0.5, 0.5], ["S", "4g", 0, 0.3333, 0], ["S", "4h", 0, 0.1659, 0.5]], "relaxed_in": "r²SCAN+rVV10", "starting_structure": "a calculated one from the Alexandria database"}, "values": {"r²SCAN_gap_without_the_coupling_eV": 2.83, "r²SCAN_gap_with_the_coupling_eV": 2.77, "valence_top_at": "Γ", "conduction_bottom_at": "zone-boundary point k = (0.5, 0.5, −0.5)", "valence_split_off_energy_eV": 0.17, "valence_spin_splitting_meV": 0, "valence_spin_splitting_coefficient_α_eV_Å": 0, "conduction_spin_splitting_meV": 0, "conduction_spin_splitting_coefficient_α_eV_Å": 0}, "ground_state": {"method": "r²SCAN+rVV10", "program": "dft", "energy_above_hull_meV_per_atom": 4, "magnetic_order": "none"}, "notes_on_the_results": {"notes": ["Without the coupling, the valence edge at Γ has three levels within 6.8 meV. With it, the second pair of levels there lies 5.2 meV lower than the first, and the third 175 meV lower. That fits one threefold level which the crystal field has split, with a split-off energy of 172 meV, though the levels' orbitals weren't examined.", "Without the coupling, the conduction edge isn't a threefold level that lies clear of the other bands, so it gets no split-off energy."]}, "run_times": {"this_property": ["r²SCAN single point, 2 runs (12 atoms): 9 s (3×3×3 k-mesh) and 21 s (5×5×5 k-mesh) on 4 vCPUs (AMD EPYC).", "r²SCAN single point with band energies (12 atoms, 3×3×3 k-mesh, bands at 77 k-points): 9 s on 16 vCPUs (AMD EPYC).", "r²SCAN single point with band energies, 2 runs (12 atoms, 3×3×3 k-mesh): 11 s (bands at 17 k-points) and 13 s (bands at 18 k-points) on 4 vCPUs (AMD EPYC).", "r²SCAN+SOC single point with band energies (12 atoms, 3×3×3 k-mesh, with a search for the band edges over many further k-points): 15 s on 16 vCPUs (AMD EPYC).", "Together these used 10 vCPU-minutes."]}}